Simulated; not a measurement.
{"formula": "Na8SnSi6O18", "space_group": "R-3m", "property": "phonon spectrum", "method": {"name": "harmonic phonons by finite displacements in r²SCAN", "program": "Our DFT code for the forces and phonopy 4.13 for the interpolation, with our own scripts for the force constants and sums", "known_error": "In our tests of r²SCAN, 11 of 136 crystals with a measured structure had an imaginary mode, and in 7 crystals whose lowest mode was at 20i to 73i cm⁻¹, VASP's lay within 9 cm⁻¹ of it."}, "notes": ["The force constants are from frozen waves at 4 distinct wavevectors, on a superlattice that is at least 14 Å across.", "The LO–TO splitting is from Born charges and ε∞ found by perturbation theory in our DFT code with r²SCAN.", "The optical frequencies at Γ are without the shift of the longitudinal modes.", "The zone's boundary is listed only where a wave doubles the cell.", "The dispersion's lines are in the reciprocal axes of the conventional cell, and run from Γ up to the wave that doubles the primitive cell. A point with * is interpolated, which is least sure for the lowest branches, and can make a real mode imaginary. At ζ = 0 the longitudinal modes have their shift for that direction. Only the lowest and the highest modes are listed, and … stands for the rest.", "A negative frequency is an imaginary one.", "Wavevectors q are in the reciprocal axes of the conventional cell.", "The values leave out spin–orbit coupling.", "The remaining notes are on the crystal's structure and ground state.", "The gap in r²SCAN is typically 20 to 30% too narrow, by our tests."], "caution": "Some of these results are doubtful; see the notes after them.", "values": {"has_imaginary_modes": true, "most_imaginary_frequency_cm-1": -98, "most_imaginary_at": "q = (0, 0, 3/2)", "highest_frequency_cm-1": 1182, "optical_frequencies_at_gamma_cm-1": [37, 82, 84, 84, 98, 106, 106, 108, 111, 111, 112, 112, 138, 146, 148, 148, 148, 149, 149, 165, 165, 169, 169, 179, 182, 182, 185, 185, 193, 194, 223, 237, 237, 250, 250, 260, 264, 264, 266, 268, 271, 272, 272, 275, 280, 280, 287, 287, 298, 314, 326, 326, 365, 365, 391, 391, 408, 408, 418, 419, 430, 431, 435, 435, 444, 444, 508, 508, 535, 535, 541, 545, 586, 607, 607, 678, 678, 714, 901, 901, 935, 935, 948, 969, 1034, 1034, 1035, 1035, 1046, 1046, 1071, 1071, 1082, 1082, 1095, 1106], "highest_longitudinal_frequency_at_gamma_cm-1": 1182, "frequencies_at_zone_boundary_cm-1": {"q = (0, 0, 3/2)": [-98, -26, 38, 38, 82, 82, 94, 99, 99, 100, 100, 116, 133, 134, 134, 139, 139, 148, 149, 153, 155, 155, 171, 171, 176, 180, 180, 188, 188, 200, 200, 200, 208, 208, 212, 220, 227, 242, 242, 245, 245, 248, 263, 263, 279, 288, 288, 288, 293, 293, 294, 316, 321, 322, 322, 351, 351, 397, 397, 398, 398, 406, 430, 448, 466, 466, 470, 494, 494, 520, 520, 521, 521, 544, 556, 586, 594, 594, 670, 670, 698, 917, 917, 922, 922, 969, 982, 1006, 1037, 1037, 1038, 1038, 1061, 1061, 1096, 1097, 1097, 1119, 1136], "q = (0, 1/2, 1)": [-73, 51, 71, 82, 89, 90, 95, 101, 105, 110, 119, 124, 127, 130, 132, 134, 136, 150, 151, 152, 157, 158, 160, 170, 170, 178, 182, 184, 187, 188, 191, 204, 205, 206, 209, 213, 218, 236, 237, 250, 254, 255, 256, 262, 273, 276, 281, 286, 286, 299, 308, 319, 322, 334, 338, 348, 366, 396, 396, 398, 405, 406, 418, 429, 433, 461, 471, 478, 488, 508, 529, 538, 540, 541, 552, 571, 599, 603, 662, 680, 709, 900, 911, 936, 962, 966, 969, 1000, 1033, 1037, 1039, 1047, 1064, 1068, 1077, 1079, 1098, 1126, 1136], "q = (1/2, 0, 1/2)": [-12, 62, 71, 74, 83, 92, 102, 104, 109, 115, 117, 118, 124, 124, 128, 132, 136, 151, 153, 154, 155, 158, 162, 167, 168, 171, 172, 177, 183, 190, 191, 195, 197, 202, 206, 231, 231, 231, 233, 258, 259, 260, 262, 265, 272, 274, 280, 281, 287, 309, 312, 318, 327, 334, 343, 363, 366, 380, 381, 400, 405, 409, 427, 429, 432, 433, 443, 477, 489, 522, 525, 531, 533, 540, 545, 582, 592, 612, 677, 678, 712, 896, 917, 921, 947, 969, 1001, 1012, 1028, 1033, 1046, 1047, 1049, 1076, 1082, 1086, 1087, 1095, 1150]}, "dispersion_cm-1": {"(ζ, 0, 0)": {"ζ = 0": [0, 0, 0, 36, 82, 84, 93, 98, 106, 108, 110, 111, 112, 112, 119, 138, 146, 148, "…", 1071, 1082, 1082, 1095, 1106, 1118], "ζ = 3/4*": [-72, 61, 62, 69, 84, 90, 97, 102, 102, 106, 115, 115, 116, 122, 126, "…", 1073, 1087, 1092, 1122, 1143], "ζ = 1*": [-80, 36, 60, 60, 83, 86, 86, 100, 100, 102, 102, 113, 120, 120, 130, 130, 137, 144, 149, 149, 151, 153, "…", 1064, 1064, 1073, 1090, 1090, 1122, 1148], "ζ = 3/2": [-73, 51, 71, 82, 89, 90, 95, 101, 105, 110, 119, 124, 127, 130, 132, "…", 1077, 1079, 1098, 1126, 1136]}, "(ζ, ζ, 0)": {"ζ = 0": [0, 0, 0, 36, 82, 84, 93, 98, 106, 108, 110, 111, 112, 112, 119, 138, 146, 148, "…", 1071, 1082, 1082, 1095, 1106, 1118], "ζ = 1/3*": [-54, 67, 78, 84, 86, 93, 97, 104, 107, 111, 113, 124, 125, 128, 130, "…", 1076, 1083, 1094, 1125, 1128], "ζ = 1/2": [-73, 51, 71, 82, 89, 90, 95, 101, 105, 110, 119, 124, 127, 130, 132, "…", 1077, 1079, 1098, 1126, 1136]}, "(0, 0, ζ)": {"ζ = 0": [0, 0, 0, 36, 82, 84, 84, 98, 106, 106, 108, 111, 111, 112, 112, 139, 146, 148, 148, 149, 149, 151, 165, 165, "…", 1046, 1046, 1071, 1071, 1082, 1082, 1095, 1182], "ζ = 3/4*": [-52, 54, 63, 63, 76, 89, 89, 94, 94, 103, 103, 110, 118, 118, 125, 128, 128, 142, 148, 148, 149, 150, "…", 1060, 1068, 1068, 1085, 1085, 1114, 1162], "ζ = 3/2": [-98, -26, 38, 38, 82, 82, 94, 99, 99, 100, 100, 116, 133, 134, 134, 139, 139, 148, 149, 153, 155, 155, "…", 1061, 1061, 1096, 1097, 1097, 1119, 1135]}}, "density_of_states": {"bin_width_cm-1": 100, "percent_of_modes": [6, 25, 18, 9, 10, 8, 3, 1, 1, 6, 10, 2], "percent_imaginary": 0.8}, "mean_frequency_cm-1": null, "zero_point_energy_meV_per_atom": null, "vibrational_entropy_J_per_K_mol_atoms": null, "isochoric_heat_capacity_J_per_K_mol_atoms": null}, "structure": {"cell": {"a": 10.195, "c": 13.205}, "sites": [["Na", "6c", 0, 0, 0.2433], ["Na", "9d", 0.5, 0, 0.5], ["Na", "9e", 0.5, 0, 0], ["Sn", "3a", 0, 0, 0], ["Si", "18h", 0.1522, 0.8478, 0.5692], ["O", "18g", 0.2578, 0, 0.5], ["O", "18h", 0.0894, 0.9106, 0.099], ["O", "18h", 0.1125, 0.8875, 0.6761]], "relaxed_in": "r²SCAN", "starting_structure": "a calculated one from the Materials Project"}, "ground_state": {"method": "r²SCAN", "program": "our DFT code", "energy_above_hull_meV_per_atom": 0, "magnetic_order": "none"}, "notes_on_the_results": {"notes": ["There are imaginary modes at 3 of the 4 wavevectors that were calculated. The lowest calculated mode is 98i cm⁻¹ at q = (0, 0, 3/2). It has 99% of its kinetic energy on O. O moves furthest. So the crystal would distort at 0 K, unless zero-point motion prevents it. Heat can make such a structure stable, which harmonic phonons can't show.", "The sums over the modes don't count as values, since they need every mode to be real. With every imaginary mode, which is 0.8% of all, taken as a real one of the same size, the sums over the zone give a mean frequency of 422 cm⁻¹, a zero-point energy of 78.5 meV per atom, and at 298 K an entropy of 19.6 and a heat capacity of 17.8 J/(K·mol of atoms). The lowest gap in the spectrum runs from 368 to 380 cm⁻¹."]}, "run_times": {"this_property": ["Our DFT code, r²SCAN single point (33 atoms, 32 k-points): 14 s on 4 vCPUs (AMD EPYC).", "Our DFT code, r²SCAN single point, 95 runs: from 10 s (33 atoms, 32 k-points) to 27 s (66 atoms, 16 k-points) on 16 vCPUs (AMD EPYC), summing to 27 min.", "Our DFT code, r²SCAN DFPT permittivity and Born charges with their ground state (33 atoms, 3×3×3 k-mesh, further k-points of its own for the field's response): 13 s on 16 vCPUs (AMD EPYC).", "phonopy, phonon spectrum and thermal properties from given force constants (33 atoms): 6 s on 4 vCPUs (AMD EPYC).", "phonopy, phonon density of states from given force constants (33 atoms): 3 s on 4 vCPUs (AMD EPYC).", "phonopy, phonon dispersion from given force constants (33 atoms): 2 s on 4 vCPUs (Intel Xeon).", "Together these used 7.2 vCPU-hours."]}}